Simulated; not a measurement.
{"formula": "MgNi4Sb", "space_group": "F-43m", "property": "plasma frequency and Fermi velocity", "method": {"name": "r²SCAN", "program": "The DFT code and BoltzTraP2 26.3.1", "known_error": "In our tests on 28 metals, its plasma frequencies missed the measured ones by 13% in the median and were mostly too high, most of all in the magnets Fe and FeSn, at 1.7 and 2.6 times the measured."}, "notes": ["BoltzTraP2 interpolated the bands from 104 irreducible k-points. The sums over the Fermi surface are at 300 K, without spin–orbit coupling. The plasma frequency is Drude's, unscreened. All electrons are taken to have one mean free path λ, which isn't calculated. Correlations that make electrons heavier are left out."], "structure": {"cell": {"a": 6.807}, "sites": [["Mg", "4a", 0, 0, 0], ["Ni", "16e", 0.6251, 0.6251, 0.6251], ["Sb", "4c", 0.25, 0.25, 0.25]], "relaxed_in": "r²SCAN", "starting_structure": "a calculated one from the Alexandria database"}, "values": {"plasma_frequency_eV": 3.17, "rms_fermi_velocity_1e5_m_per_s": 2.51, "resistivity_times_mean_free_path_1e-16_ohm_m2": 12.6}, "ground_state": {"method": "r²SCAN", "program": "dft", "energy_above_hull_meV_per_atom": 146, "magnetic_order": "none"}, "notes_on_the_results": {"notes": ["On their own k-mesh, these sums have 0.80 states per eV and atom at the Fermi level."]}, "run_times": {"this_property": ["r²SCAN single point with band energies, 3 runs (6 atoms, 8×8×8 k-mesh): from 14 s (bands at 45 k-points) to 51 s (bands at 320 k-points) on 4 vCPUs (Intel Xeon), summing to 84 s.", "BoltzTraP2, band interpolation and Boltzmann transport, 2 runs (6 atoms, 6 bands): 4 s (45 irreducible k-points) and 5 s (104 irreducible k-points) on 4 vCPUs (AMD EPYC).", "Together these used 6.2 vCPU-minutes."]}}